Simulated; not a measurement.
{"formula": "GaAlN2", "space_group": "P-4m2", "property": "point defect", "of": {"defect": "C on N's site"}, "method": {"name": "HSE06 supercell at one k-point, with the atoms held where r²SCAN left them after a search in PBEsol, and corrected for its size, with a higher spin's energy counted from its closed shell's by a second code", "program": "VASP 6.6.1, with our DFT code for the band gap and the permittivities, our DFT code for the energy of a higher spin against its closed shell, and pydefect 0.10.1 for the correction", "known_error": "Only two deep acceptors' levels were checked, which were 0.06 and 0.13 eV deeper than measured; it binds localised holes less deeply than our study in r²SCAN, by up to 2 eV in the widest gaps. None of those checks against measurement had a state whose energy was counted from its closed shell's by a second code, as one is here."}, "notes": ["Charges from +3 to −1 were calculated, in a supercell of 72 atoms whose images lie 9.9 Å apart. There, at one mean-value k-point, away from Γ, VASP relaxed 17 defect structures with PBEsol, and then, with r²SCAN, the best at each charge that the defect held. A relaxation stops, often at its first step in the second functional, once it is predicted to gain under 4 meV more in the first or 8 meV in the second, and that gain is counted. One that runs out of steps may have up to 50 meV left. The size correction (after Kumagai and Oba) uses a static permittivity of 8.8 to 8.9 by axis.", "The remaining notes are on the crystal's structure and ground state.", "The gap in r²SCAN is typically 20 to 30% too narrow, by our tests."], "caution": "Some of these results are doubtful; see the notes after them.", "structure": {"cell": {"a": 3.139, "c": 4.423}, "sites": [["Ga", "1a", 0, 0, 0], ["Al", "1c", 0.5, 0.5, 0.5], ["N", "2g", 0, 0.5, 0.2609]], "relaxed_in": "r²SCAN", "starting_structure": "a calculated one from the Open Quantum Materials Database"}, "values": {"host_band_gap_eV": 4.17, "stable_charges": null, "transition_levels": [{"charges": "+3/+1", "above_valence_band_eV": null, "below_conduction_band_eV": null}, {"charges": "+1/0", "above_valence_band_eV": null, "below_conduction_band_eV": null}, {"charges": "0/-1", "above_valence_band_eV": 1.33, "below_conduction_band_eV": 2.84}]}, "ground_state": {"method": "r²SCAN", "program": "our DFT code", "energy_above_hull_meV_per_atom": 16, "magnetic_order": "none"}, "notes_on_the_results": {"notes": ["VASP then ran HSE06 on five of the defect's structures and on the perfect cell, with the atoms held. Those are the states that were stable in r²SCAN or might become so, and the hybrid hasn't tested any other charge. The valence-band top is the perfect cell's highest level, moved by r²SCAN's step from its k-point to the true top, and the gap of 4.2 eV is HSE06's by our DFT code.", "The level (+3/+1) isn't settled: at a charge of +2, a further electron may well be held like the one before it, but this method can't show by how much. The charge of +1 may not be stable at all, since the state at a charge of +2 may lie lower. (0/−1) lies 1.33 eV above the valence-band top and 2.84 eV below the conduction-band bottom.", "At a charge of −1, it has 2 Al at 1.91 Å and 2 Ga at 1.92 Å, where N had 2 Al at 1.89 Å and 2 Ga at 1.95 Å. At a charge of 0, with one unpaired electron and 51% of the atoms' spin on one C, it has 2 Ga at 1.94 Å and 2 Al at 1.97 to 2.00 Å, where N had 2 Al at 1.89 Å and 2 Ga at 1.95 Å. At a charge of +1, with two unpaired electrons and 43% of the atoms' spin on one C, it has 2 Al at 1.98 to 2.05 Å and 2 Ga at 2.00 to 2.04 Å, where N had 2 Al at 1.89 Å and 2 Ga at 1.95 Å. At a charge of +3, with two unpaired electrons and 41% of the atoms' spin on one C, it has 1 N at 1.41 Å, 1 Al at 2.00 Å and 1 Ga at 2.13 Å, where N had 2 Al at 1.89 Å and 2 Ga at 1.95 Å (of which 1 Ga is now 3.23 Å away and 1 Al is now 2.11 Å away), and lies 1.0 Å off the site, and one N atom has moved 0.8 Å towards the defect's site.", "Where a closed shell's last filled and first empty orbitals lay close in energy and were at least partly localised, our DFT code relaxed it in r²SCAN both without spin and as a triplet. For the charge of +3, where they lay 0.54 eV apart, the triplet was then relaxed in VASP too, and there it lies 0.46 eV lower than the closed shell, and so takes its place. Our DFT code then ran HSE06 on both spins, each held at its own structure in r²SCAN. The higher spin's energy is VASP's for the closed shell plus our DFT code's difference, and its atoms' spins are our DFT code's, by Hirshfeld's partition. In HSE06 the triplet at +3 is 0.41 eV lower than the closed shell, and takes its place. No state with opposed spins and no net moment was sought.", "With self-interaction taken out, the study in r²SCAN traps a hole 1.52 eV from the valence-band top, at a charge of 0. Methods can differ by half an eV or more on such a carrier, even on one structure.", "No charge more positive than +3 was calculated, though it may reach one, so a level may be missing. Each charge's spin was chosen at a k-point that splits degenerate levels, and in PBEsol unless another came close there or a triplet was run as above, so a higher one may be the true one. Only the nearest neighbours are listed, so longer bonds may be left out.", "HSE06 often makes so wide a gap too narrow, by a few tenths of an eV or, in the widest, by over 2 eV, so levels may lie further from one edge or both than is given, and one just inside the true gap may be missed.", "With two or more holes, this defect may have a lower structure than the search found, since the atoms around it can then bond or move in more ways than were tried. So the values that this is likeliest to change aren't given, and the others are for the structures that were found.", "The remaining notes are on the crystal's structure and ground state.", "Another structure of this formula, one from the Materials Project in space group P3m1, lies 8 meV per atom below the crystal."]}, "run_times": {"this_property": ["Our DFT code, r²SCAN single point (4 atoms, 192 k-points): 4 s on 4 vCPUs (Intel Xeon).", "Our DFT code, HSE06 single point with band energies (4 atoms, 108 k-points, bands at 1 k-point): 6 s on 16 vCPUs (Intel Xeon).", "Our DFT code, r²SCAN single point with band energies (4 atoms, 567 k-points, bands at 4 k-points): 5 s on 4 vCPUs (Intel Xeon).", "Our DFT code, r²SCAN DFPT Γ-point phonons, permittivity and Born charges with their ground state (4 atoms, 192 k-points, further k-points of its own for the field's response): 11 s on 4 vCPUs (AMD EPYC).", "pydefect, finite-size charge corrections, 31 runs: 1 to 4 s each on 4 vCPUs, summing to 64 s.", "Our DFT code, r²SCAN relaxation of a supercell's atoms, to compare its spins, 2 runs (72 atoms, 1 k-point): 66 s (3 steps) and 4.3 min (spin-polarised, 5 steps) on 4 vCPUs (Intel Xeon).", "Our DFT code, HSE06 single point of a supercell, to compare its spins, 2 runs (72 atoms, 1 k-point): 95 s and 6.4 min (spin-polarised) on 4 vCPUs (Intel Xeon).", "Its runs, timed or not, include those on the perfect crystal, and the semilocal search for the defect's structures."]}}